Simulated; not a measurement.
{"formula": "YCr(BO3)2", "space_group": "R-3", "property": "magnetic ground state among collinear orders", "method": {"name": "r²SCAN+U (U = 1 eV on Cr)", "program": "dft", "known_error": "On oxides and halides with a U in our tests, it told rightly whether a magnet has a net moment or is an antiferromagnet in 158 of 184, missed measured ordered moments by 0.3 μB on average, and gave an order to 10 of 11 that really have none. Its competing phases and elements may have used one too. Put on one zero, their energies agreed within 0.13 meV per atom in nine of ten, but about one magnetic run in fifty ended in another state."}, "notes": ["The moments are spins alone, and a site's is that within a sphere whose radius is about 0.4 of its atom's shortest bond.", "In our tests on oxides, the gap in r²SCAN with a U missed measured ones by 0.5 eV on average, and was about as often too wide as too narrow."], "caution": "Some of these results are doubtful; see the notes after them.", "structure": {"cell": {"a": 4.768, "c": 15.529}, "sites": [["Y", "3a", 0, 0, 0], ["Cr", "3b", 0, 0, 0.5], ["B", "6c", 0, 0, 0.2396], ["O", "18f", 0.03, 0.3022, 0.2428]], "relaxed_in": "r²SCAN+U (U = 1 eV on Cr)", "starting_structure": "a calculated one from the Materials Project"}, "values": {"magnetic_order": "ferromagnetic", "kind_of_order_is_decided_in_this_method": false, "net_moment_μB_per_formula_unit": 3.0, "magnetisation_T": 0.34, "site_moments_μB": {"Cr": 2.48}, "list_of_orders": [{"order": "spins opposed in none of the Cr–Cr pairs at 4.77 Å and all at 5.86 Å", "energy_meV_per_magnetic_atom": -0.2}, {"order": "parallel spins", "energy_meV_per_magnetic_atom": 0}, {"order": "spins opposed in 1/3 of the Cr–Cr pairs at 4.77 Å and 1/6 at 5.86 Å", "energy_meV_per_magnetic_atom": 1.0}, {"order": "spins opposed in 2/3 of the Cr–Cr pairs at 4.77 Å and 1/3 at 5.86 Å", "energy_meV_per_magnetic_atom": 2.0}]}, "ground_state": {"method": "r²SCAN+U", "program": "dft", "energy_above_hull_meV_per_atom": 14}, "notes_on_the_results": {"notes": ["By their coarse meshes of k-points, the list's energies can be several meV off.", "The magnetic order is undecided, since the lowest states are too close to rank with confidence. One of them has opposed spins and no net moment, and the values are for another.", "No state is clearly lower than this one, of those found from six collinear starts. The list's distances and energies, per Cr, are from rougher runs with fewer k-points, on the structure relaxed from parallel spins. With the full k-points, and relaxed only where that promised a gain, the best other state lies 0.2 meV per Cr lower. That is so slight that parallel spins are shown by convention. The gap depends on the order: in r²SCAN+U and on the same k-points, another state, with opposed spins and no net moment, has a gap that is 0.28 eV wider. The list leaves out further states, from +2.0 up."]}}